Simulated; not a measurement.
{"formula": "NbVO4", "space_group": "Cmm2", "property": "magnetic ordering temperature, exchange couplings and magnons", "method": {"name": "r²SCAN+U (U = 1 eV on V) fit to collinear orders' energies, with a classical Monte Carlo", "program": "The DFT code and UppASD 6.0.2", "known_error": "On oxides and fluorides with a U it was mostly too low, and came within a quarter of the measured ordering temperature for 7 of 9 in our first test but only 1 of 11 in a second, where it gave 0.1 to 2 times the measured one, and it was far too high for a ferromagnetic iodide."}, "notes": ["The couplings are from the energies of collinear orders, with the relaxed crystal held. 17 runs were made, in cells of up to 24 atoms. The k-meshes have 72 to 140 points.", "The magnons are from linear spin-wave theory without anisotropy.", "The Curie–Weiss temperature is much rougher than an ordering temperature, and can have the wrong sign where couplings compete.", "A coupling's neighbours are the number of such pairs that an atom of its first site has, on average.", "With the same couplings, quantum spins S would have mean-field and Curie–Weiss temperatures (S + 1)/S times as large as these classical ones.", "With a U the couplings and magnons may still be too strong. Classical spins order too low, which can hide that in the temperature.", "The remaining notes are on the crystal's structure and ground state.", "In our tests on oxides, the gap in r²SCAN with a U missed measured ones by 0.5 eV on average, and was about as often too wide as too narrow.", "r²SCAN+U can choose the wrong magnetic order, or give one to a crystal that really has none."], "caution": "The crystal's structure or ground state is in some doubt; see the notes after the results.", "values": {"neel_temperature_K": 43, "mean_field_temperature_K": 63, "curie_weiss_temperature_K": 19, "model_keeps_the_order": true, "magnon_bandwidth_meV": 26, "fastest_magnon_speed_km_per_s": 6.0, "slowest_magnon_speed_km_per_s": 1.5, "mean_spins_with_what_they_induce_μB": {"V": 2.0}, "chief_couplings": [{"pair": "V–V", "distance_Å": 3.08, "neighbours": 2, "spins": "parallel", "J_meV": 4.25}, {"pair": "V–V", "distance_Å": 4.66, "neighbours": 2, "spins": "parallel", "J_meV": 0.26}, {"pair": "V–V", "distance_Å": 4.66, "neighbours": 2, "spins": "opposed", "J_meV": -0.03}, {"pair": "V–V", "distance_Å": 5.58, "neighbours": 4, "spins": "parallel", "J_meV": 0.4}, {"pair": "V–V", "distance_Å": 5.58, "neighbours": 4, "spins": "opposed", "J_meV": 0.1}, {"pair": "V–V", "distance_Å": 6.5, "neighbours": 2, "spins": "opposed", "J_meV": -1.55}, {"pair": "V–V", "distance_Å": 7.2, "neighbours": 4, "spins": "opposed", "J_meV": -0.73}]}, "structure": {"cell": {"a": 6.504, "b": 6.677, "c": 3.077}, "sites": [["Nb", "2a", 0, 0, 0], ["V", "2b", 0, 0.5, 0.4561], ["O", "4d", 0.3003, 0, 0.9463], ["O", "4e", 0, 0.1953, 0.4558]], "relaxed_in": "r²SCAN+U (U = 1 eV on V)", "starting_structure": "a calculated one from the Materials Project"}, "ground_state": {"method": "r²SCAN+U", "program": "dft", "energy_above_hull_meV_per_atom": 34, "magnetic_order": "antiferromagnetic"}, "notes_on_the_results": {"notes": ["They are fitted to E = −Σ J e·e over pairs of unit vectors, so a positive J favours parallel spins. There are 7 couplings, out to 7.2 Å, which take in those of longer bonds. The fit has no separate term for 2 bonds within that reach. The fit misses the energies by 0.02 meV per spin, where those energies span 13 meV per spin.", "All of one atom's couplings add up to: V +16.3 meV. In such a sum each counts as positive where it favours this order. In the model, parallel spins lie 5.7 meV per spin above this order, with the structure held.", "In the model this order is stable against every small turn, so no spiral, canting or other order lies lower.", "The remaining notes are on the crystal's structure and ground state.", "The crystal lies 34 meV per atom above another structure of this formula, one from OQMD in space group C2/m."]}, "run_times": {"this_property": ["r²SCAN+U single point, 2 runs (12 atoms, 140 k-points, spin-polarised): 19 to 26 s each on 4 vCPUs (AMD EPYC).", "r²SCAN+U single point, 15 runs (24 atoms, spin-polarised): from 17 s (75 k-points) to 43 s (72 k-points) on 16 vCPUs (AMD EPYC), summing to 6.4 min.", "UppASD, classical Heisenberg Monte Carlo temperature scan with the model's ground state and spin waves (2 spins and 20 couplings per cell, supercells of some thousands of spins): 16 s on 16 vCPUs (Intel Xeon).", "Together these used 1.8 vCPU-hours."]}}